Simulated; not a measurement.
{"formula": "Cs2NaFeCl6", "space_group": "Fm-3m", "property": "the optical frequencies, with the atoms that move in each", "method": {"name": "lattice dynamics at Γ, starting from the crystal as relaxed in BEEF-vdW", "program": "VASP 6.6.1", "run_in": "BEEF-vdW", "as_run": ["VASP calculated the vibrations at Γ from displacements in BEEF-vdW, for the relaxed crystal, in its magnetic order."], "in_general": "The harmonic frequencies at the zone centre of the primitive cell are calculated in the ground state's own method and magnetic order, for a metal or an insulator. They leave out the longitudinal shift, anharmonicity and the rest of the zone, so they can't show that a crystal is stable. Against 15 or more crystals' measurements, r²SCAN's and HSE06's highest frequency was typically 2 or 3% off, more if soft. Our DFT code gives the force constants, or VASP the forces on displaced atoms, from which our own scripts take them. The scripts impose the crystal's symmetry and the acoustic sum rule, and find the modes."}, "notes": ["VASP calculated the vibrations at Γ from displacements in BEEF-vdW, for the relaxed crystal, in its magnetic order."], "values": {"lowest_optical_vibration_at_Γ_in_cm⁻¹": 48, "highest_vibration_at_Γ_without_the_longitudinal_shift_in_cm⁻¹": 259}, "structure": {"cell": {"a": 10.621}, "sites": [["Cs", "8c", 0.25, 0.25, 0.25], ["Na", "4a", 0, 0, 0], ["Fe", "4b", 0.5, 0.5, 0.5], ["Cl", "24e", 0.2698, 0, 0]], "relaxed_in": "BEEF-vdW", "starting_structure": "a measured one from the Crystallography Open Database"}, "notes_on_the_results": {"notes": ["Optical vibrations at Γ in cm⁻¹, each with the element that has the largest share of its kinetic energy: 48 (×3, 99% Cs), 48 (×3, 100% Cl), 61 (×3, 52% Cs), 101 (×3, 100% Cl), 110 (×3, 66% Na), 135 (×2, 100% Cl), 151 (×3, 99% Cl), 171 (×3, 40% Cl), 208 (×3, 64% Cl), 259 (100% Cl). In a polar crystal these are the transverse frequencies.", "Each element's frequency in cm⁻¹, if one of its atoms moved in every primitive cell, all in step, with the other atoms held, as a root mean square over sites and directions: Cs 47, Na 126, Fe 164 and Cl 138. The root mean square of all the frequencies at Γ, with the three acoustic ones as zero, is 127 cm⁻¹."]}, "run_times": {"this_calculation": ["VASP, BEEF-vdW forces in one displaced cell for Γ phonons, 12 runs (10 atoms, spin-polarised): from 2.6 min (4×4×4 k-mesh) to 13 min (7×7×7 k-mesh) on 16 vCPUs, summing to 74 min."]}}